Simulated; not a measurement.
{"material": "amorphous As₂₁Sb₉S₅₆Se₁₄", "family": "chalcogenide glasses", "design": {"Ge": 0, "As": 21, "Sb": 9, "Si": 0, "Ga": 0, "chalcogens": {"S": 80, "Se": 20}}, "nominal_atomic_percent": {"As": 21, "Sb": 9, "S": 56.0, "Se": 14.0}, "method": "One small cell of this glass, which a learned potential quenched from the melt. r²SCAN-D3 in the DFT code relaxed the atoms without spin, in a cell whose volume the potential had set, and HSE06 was run on the result. A gap lies between a cell's highest filled and lowest empty levels at Γ. The gap without tail states leaves about four orbitals per hundred atoms out of each band. The formation energy is from the elements' crystals, with no correction. The quench is many orders of magnitude faster than any real melt's, and the glass has no hydrogen or pores, so a deposited film may be denser or lighter. This composition may crystallise or unmix when it is really melted. In tests r²SCAN-D3 lowered the potential's resting cells by 20 to 75 meV/atom, so the potential's structures are approximate. No glass with Sb and without Ge was compared with measurements. In such selenides this potential has given Sb four Se at 2.72 Å, where measured Ge–Ga–Sb–Se glasses have three at 2.58 Å, so this network may be its artefact.", "check_against_measurements": "None of these values has been checked against measurements.", "atoms_in_the_cell": {"As": 17, "S": 45, "Sb": 7, "Se": 12}, "shows_crystalline_order": false, "formation_energy_ev_per_atom": -0.047, "relaxation": {"converged": true, "steps": 18, "energy_change_ev": -2.789, "largest_force_left_ev_per_angstrom": 0.051}, "structure_from_the_learned_potential": {"cubic_cell_side_angstrom": 13.113, "positions_angstrom": {"As": [[4.912, 5.637, 0.854], [9.852, 1.824, 10.086], [0.048, 8.07, 8.464], [4.617, 6.461, 10.613], [9.937, 7.255, 9.727], [12.594, 3.325, 1.42], [9.993, 6.048, 1.602], [6.842, 12.282, 8.091], [7.826, 4.417, 10.18], [7.18, 3.341, 2.232], [0.854, 1.25, 8.628], [5.004, 11.225, 10.636], [12.911, 0.036, 0.103], [6.352, 8.72, 8.599], [12.294, 11.304, 8.437], [6.152, 0.16, 4.619], [0.74, 11.94, 5.436]], "S": [[5.499, 7.349, 6.945], [9.812, 11.638, 11.156], [5.664, 0.878, 11.598], [4.347, 9.356, 9.492], [11.887, 5.333, 0.583], [8.77, 5.714, 8.567], [12.675, 9.68, 9.983], [9.038, 0.353, 11.669], [1.359, 0.476, 1.603], [4.382, 9.706, 4.369], [2.636, 13.103, 4.95], [2.434, 7.102, 10.873], [12.59, 13.035, 9.878], [5.574, 2.382, 4.873], [5.05, 3.046, 3.013], [3.034, 11.388, 11.69], [11.162, 3.66, 4.505], [3.878, 4.49, 11.534], [9.04, 7.157, 4.804], [2.715, 2.849, 6.866], [0.408, 5.471, 5.901], [5.626, 6.661, 2.827], [1.286, 11.225, 7.544], [9.606, 3.708, 11.351], [8.219, 10.458, 10.579], [6.301, 9.9, 3.73], [12.684, 0.708, 5.904], [8.101, 5.38, 4.582], [12.656, 3.087, 8.542], [5.542, 7.304, 12.619], [1.036, 8.698, 4.354], [11.609, 10.512, 1.541], [11.992, 6.335, 9.331], [1.982, 5.287, 11.751], [7.945, 0.258, 3.214], [11.284, 12.533, 1.617], [6.738, 4.377, 0.294], [6.577, 10.303, 7.015], [7.703, 0.211, 6.261], [12.174, 2.138, 12.658], [4.811, 11.963, 1.559], [2.808, 8.887, 1.118], [11.64, 8.634, 6.804], [10.019, 7.83, 0.149], [1.883, 5.738, 2.71]], "Sb": [[1.392, 4.65, 8.0], [2.916, 10.829, 2.614], [4.62, 1.864, 9.613], [2.323, 6.678, 4.94], [3.61, 0.271, 13.053], [1.376, 2.144, 4.911], [0.77, 7.828, 2.052]], "Se": [[7.834, 2.39, 8.854], [9.736, 8.802, 7.848], [4.745, 5.565, 7.924], [7.256, 1.11, 1.315], [6.443, 8.511, 1.956], [2.16, 1.859, 10.557], [10.954, 7.045, 3.585], [9.542, 9.661, 1.258], [6.716, 10.406, 12.203], [9.281, 3.818, 5.656], [4.498, 12.91, 8.006], [10.661, 2.532, 2.679]]}}, "structure_relaxed_by_dft": {"cubic_cell_side_angstrom": 13.113, "positions_angstrom": {"As": [[4.999, 5.618, 0.839], [9.424, 1.914, 9.389], [12.952, 8.204, 8.591], [4.613, 6.707, 10.6], [9.555, 7.355, 9.631], [12.855, 3.258, 1.236], [10.307, 6.155, 1.304], [6.511, 12.364, 8.184], [7.574, 4.614, 9.865], [7.137, 3.241, 2.24], [0.764, 1.217, 8.55], [4.954, 11.904, 10.933], [12.636, 12.951, 0.081], [6.278, 8.789, 8.385], [12.174, 11.385, 8.348], [6.392, 0.189, 4.712], [0.679, 11.826, 5.396]], "S": [[5.664, 7.316, 6.731], [9.562, 11.798, 10.91], [5.537, 0.946, 11.414], [4.454, 8.813, 9.733], [12.207, 5.307, 0.383], [8.624, 5.817, 8.274], [12.454, 9.894, 10.018], [8.928, 0.588, 11.191], [1.125, 0.118, 1.642], [4.449, 9.257, 4.171], [2.597, 12.905, 4.932], [2.362, 6.939, 10.972], [12.338, 0.078, 9.733], [5.925, 2.431, 5.015], [5.054, 2.93, 3.214], [2.934, 11.77, 11.878], [12.095, 3.871, 4.577], [3.793, 4.257, 12.054], [9.262, 6.846, 4.698], [2.652, 2.997, 6.51], [0.474, 5.939, 6.35], [6.113, 6.322, 2.906], [1.195, 11.251, 7.562], [9.364, 3.6, 10.89], [7.923, 10.477, 10.858], [6.339, 9.697, 3.702], [12.556, 0.613, 5.713], [8.887, 4.874, 4.801], [12.612, 3.105, 8.376], [5.679, 7.316, 12.653], [1.288, 8.526, 4.406], [11.256, 10.604, 2.204], [11.705, 6.603, 9.584], [1.999, 4.984, 11.584], [8.267, 0.306, 3.41], [11.044, 12.553, 1.695], [6.588, 4.067, 0.22], [5.619, 10.551, 7.146], [7.791, 0.07, 6.479], [11.85, 1.956, 12.791], [4.683, 11.922, 1.778], [2.74, 8.649, 0.976], [11.478, 8.593, 6.883], [10.762, 7.954, 13.004], [1.888, 5.432, 2.847]], "Sb": [[1.49, 4.512, 8.052], [2.857, 10.49, 2.635], [4.404, 2.239, 9.651], [2.501, 6.452, 5.026], [3.353, 0.41, 0.455], [1.257, 1.938, 4.713], [0.857, 7.555, 2.128]], "Se": [[7.324, 2.76, 8.348], [9.651, 9.124, 7.959], [4.688, 5.688, 7.782], [7.533, 1.0, 1.439], [7.05, 8.109, 2.212], [1.966, 1.89, 10.547], [11.059, 7.17, 3.373], [9.754, 9.634, 0.804], [6.581, 10.947, 12.559], [10.435, 3.893, 6.074], [4.368, 0.298, 7.884], [11.189, 2.71, 2.863]]}}, "run_times": ["a learned potential's quench at 0.5 K/ps in LAMMPS, 4 melts to a run, 4 runs (400 atoms): 4,564 to 4,635 s each on 4 vCPUs (Intel Xeon).", "a learned potential's quench of 6 small cells in LAMMPS (80 atoms): 272 s on 4 vCPUs (AMD EPYC).", "r²SCAN-D3 relaxation, 6 runs (79 to 81 atoms): 112 to 222 s each on 16 vCPUs (AMD EPYC, Intel Xeon).", "r²SCAN-D3 single point, 6 runs (79 to 81 atoms): 8 to 11 s each on 16 vCPUs (AMD EPYC, Intel Xeon).", "HSE06 single point, 6 runs (79 to 81 atoms): 18 to 44 s each on 16 vCPUs (AMD EPYC, Intel Xeon)."]}